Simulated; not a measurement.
{"fragment": "SiCl3N(CH3)2", "formula": "SiC2H6NCl3", "face": "PtSi(011)", "about": "Part of a network of reactions for the thermal atomic layer deposition of PtSi on itself. The slab was cut from the crystal at rev-vdW-DF2's lattice (a = 5.657, b = 3.626, c = 5.967 Å), and is 8.2 Å thick, with its lowest 50% of atoms held and Si outermost. In rev-vdW-DF2 it had the lowest surface energy of 37 endings of 9 low-index faces that aren't polar, each in its smallest cell, at chemical potentials midway between those of the film's equilibria with its two neighbouring solids. In rev-vdW-DF2's tests of this slab with Cl, CO and an adatom, a finer k-mesh than the energies' moved an energy of adsorption by up to 0.02 eV (1.4%), and more held layers by 0.11 eV (9.7%), where the percentages are of those energies' mean size.", "method": "Plane-wave PAW DFT. rev-vdW-DF2 made the structures and vibrations, from starts that learned potentials proposed, and r²SCAN+rVV10, optB88-vdW and RPBE are single points on those structures. optB88-vdW is close kin to rev-vdW-DF2, so their agreement shows little, and RPBE has no dispersion, so it binds large fragments too weakly. A star marks what is adsorbed. Each fragment is alone in its cell on a clean face, where a film that grows is crowded and rough. Energies are electronic, with no zero-point energy unless they say so. The slab is Pt48Si48, with its lowest 48 atoms held, in a cell of 1.58 nm² by 27.5 Å, with a dipole correction. Its k-mesh is 2×2 shifted for structures and 2×2 shifted for energies, which are extrapolated from a Gaussian smearing of 0.2 eV. Each energy had a search for lower electronic states. rev-vdW-DF2's also tested for a magnet, and the other methods have spin only where it found one. Free molecules and solids were relaxed in rev-vdW-DF2 too, in cells and meshes of their own, and each method has one cutoff for them and the slab. Atoms count as bonded within 1.22 times the sum of their covalent radii plus 0.1 Å, and hollows of different stacking aren't told apart. Wavenumbers are with the slab held still, so by the reduced mass the stretch of a bond to one of its atoms is too low, by up to about half where that atom is much the lighter.", "search": "The learned potential PET-MAD relaxed 112 starts, which were made by bringing the free molecule down onto the face, so a form that lies behind a barrier isn't among them. It then tried 96 changes to the lowest. Another learned potential relaxed 144 more starts. DFT relaxed 5 of the proposed structures.", "known_errors": ["Against 9 binding energies of H, O and small molecules on Ru, Rh and Ir, derived from measurements, the mean absolute error was 0.33 eV (29% of the mean size) in rev-vdW-DF2, 0.49 (43%) in r²SCAN+rVV10, 0.33 (29%) in optB88-vdW and 0.29 (25%) in RPBE. In rev-vdW-DF2, all of them were too strong. RPBE's error is mostly that of NH₃ and two alkanes, which it binds too weakly or not at all. In rev-vdW-DF2, 7 differences between them of over 0.2 eV (0.61 on average) were 25% off, and 100% had the right sign. So rev-vdW-DF2 missed our pass mark (0.2 eV and 25%, with differences under 50% off and 85% right in sign). Trends between faces are barely tested. No measured case had a halogen, a precursor or a large ligand, or was on Mo or a compound.", "A random 75 early fragments were searched again, about three times as hard and from another seed. In rev-vdW-DF2 that found a state over 0.1 eV lower (3% of a mean formation energy) in 6 of them, by at most 0.8 eV. The larger ones among them had had about 50 to 65 starts on PET-MAD, where later ones have 112."], "adsorption_energy_eV": {"reaction": "SiCl3N(CH3)2(g) → SiCl3N(CH3)2*", "rev-vdW-DF2": -0.9, "r²SCAN+rVV10": -1.12, "optB88-vdW": -0.99, "RPBE": 0.42, "range": "1.54 eV, 180% of their mean size (0.22 eV without RPBE)", "signs": "differ, but only by RPBE's"}, "formation_energy_eV": {"reaction": "2 CH4(g) + NH3(g) + SiH4(g) + 3 HCl(g) → SiCl3N(CH3)2* + 6 H2(g)", "rev-vdW-DF2": -1.99, "r²SCAN+rVV10": -2.13, "optB88-vdW": -2.21, "RPBE": 0.23, "range": "2.44 eV, 149% of their mean size (0.22 eV without RPBE)", "signs": "differ, but only by RPBE's"}, "desorption": {"about": "Whole, by detailed balance with an ideal gas, assuming that every collision sticks with no barrier, on 15 sites a nm². It may react sooner. The adsorbate's atoms vibrate harmonically on a rigid slab, with imaginary modes and those under 50 cm⁻¹ raised to that, which understates the entropy of what is loosely bound.", "°C": [200, 300, 400], "rev-vdW-DF2_zero_point_change_on_adsorbing_eV": 0.05, "free_energy_of_adsorption_at_10_Pa_eV": {"rev-vdW-DF2": [0.58, 0.88, 1.17], "r²SCAN+rVV10": [0.36, 0.66, 0.95], "optB88-vdW": [0.49, 0.79, 1.08]}, "log10_rate_constant_per_s": {"rev-vdW-DF2": [10.0, 11.5, 12.5], "r²SCAN+rVV10": [7.6, 9.5, 10.8], "optB88-vdW": [9.0, 10.7, 11.8], "range": [2.4, 2.0, 1.7]}, "unbound_at_this_structure_or_too_weakly_bound_for_a_rate_in": ["RPBE"]}, "in_rev-vdW-DF2": {"bonded": "N to 1 Si", "bonds_to_the_slab_Å": {"N5–Si(s)": [2.11]}, "own_bonds_Å": {"C1–N5": 1.51, "N5–C6": 1.51, "N5–Si10": 1.83, "Si10–Cl11": 2.02, "Si10–Cl12": 2.02, "Si10–Cl13": 2.05}, "bader_charge_e": -0.0, "bader_charges_e": {"C1": 0.23, "N5": -1.49, "C6": 0.24, "Si10": 2.89, "Cl11": -0.72, "Cl12": -0.73, "Cl13": -0.72}, "work_function_eV": {"clean": 5.07, "with_it": 4.24}, "largest_move_of_a_slab_atom_Å": 0.08, "wavenumbers_cm-1": "23 28 39 74 76 101 128 166 187 212 222 238 276 284 321 327 439 458 592 615 620 841 962 1077 1083 1146 1197 1387 1414 1418 1426 1439 1447 2936 2941 3017 3019 3030 3043", "poses_and_their_eV_above_it_on_the_structures_mesh": [["N to 1 Si", 0.0], ["N to 1 Si", 0.06]], "structure_Å": "C1 0.00 0.00 2.32; H2 0.80 -0.38 1.66; H3 0.26 -0.18 3.37; H4 -0.12 1.08 2.13; N5 -1.28 -0.73 1.99; C6 -1.07 -2.19 2.32; H7 -0.80 -2.29 3.38; H8 -0.25 -2.57 1.69; H9 -1.98 -2.76 2.10; Si10 -2.62 -0.06 3.02; Cl11 -2.90 1.91 2.64; Cl12 -4.33 -1.11 2.74; Cl13 -2.04 -0.28 4.97; Si(s) -1.61 -0.57 -0.08"}, "run_times": ["a search for a fragment's poses with the learned potential PET-MAD (109 atoms): 815 s on 16 vCPUs (AMD EPYC).", "relaxations with a learned potential, and not DFT (109 atoms): 26 s on one shared H100.", "rev-vdW-DF2 relaxation of a slab, 6 runs (96 to 109 atoms): 43 to 1,073 s each on 16 vCPUs (AMD EPYC, Intel Xeon).", "rev-vdW-DF2 single point on a slab, with a search for lower electronic states, 3 runs (96 to 109 atoms): 36 to 1,573 s each on 16 vCPUs (AMD EPYC, Intel Xeon).", "r²SCAN+rVV10 single point on a slab, with a search for lower electronic states, 2 runs (96 to 109 atoms): 139 to 212 s each on 16 vCPUs (AMD EPYC).", "optB88-vdW single point on a slab, with a search for lower electronic states, 2 runs (96 to 109 atoms): 39 to 53 s each on 16 vCPUs (AMD EPYC).", "RPBE single point on a slab, with a search for lower electronic states, 2 runs (96 to 109 atoms): 25 to 62 s each on 16 vCPUs (AMD EPYC, Intel Xeon).", "rev-vdW-DF2 force constants of an adsorbate by finite differences in the DFT code, 3 runs (109 atoms): 835 to 1,035 s each on 16 vCPUs (AMD EPYC, Intel Xeon)."]}